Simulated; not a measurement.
{"formula": "ScHf2Ni4Ge2Si2", "space_group": "Immm", "property": "Bader charges", "method": {"name": "r²SCAN, with Bader's analysis of the density", "program": "our DFT code", "known_error": "In our tests on over 100 crystals, our DFT code's and VASP's mean charges of an element differed by 0.01 e in the median, and by about 0.3 e at most, in perchlorates, where our DFT code's match a calculation with all the electrons."}, "notes": ["A Bader charge is not an oxidation state: in a salt it's usually smaller, and in an alloy it also counts how the atoms share the space.", "Our own script averages the atoms' charges, and gives any maximum of the density on a bond between two like atoms of a non-metal or metalloid to those atoms.", "Electrons between the atoms, as in an electride, count as an atom's unless the density has a maximum there.", "The values leave out spin–orbit coupling."], "structure": {"cell": {"a": 3.841, "b": 6.419, "c": 12.785}, "sites": [["Sc", "2a", 0, 0, 0], ["Hf", "4j", 0.5, 0, 0.3714], ["Ni", "8l", 0, 0.3005, 0.3184], ["Ge", "4h", 0, 0.2005, 0.5], ["Si", "4i", 0, 0, 0.2147]], "relaxed_in": "r²SCAN", "starting_structure": "a calculated one from the Open Quantum Materials Database"}, "values": {"mean_charges_e": {"Sc": 1.52, "Hf": 1.68, "Ni": -0.57, "Ge": -1.11, "Si": -0.2}, "mean_basin_volumes_Å3": {"Sc": 11.0, "Hf": 13.0, "Ni": 13.1, "Ge": 20.0, "Si": 14.1}}, "ground_state": {"method": "r²SCAN", "program": "our DFT code", "energy_above_hull_meV_per_atom": 0, "magnetic_order": "none"}, "run_times": {"this_property": ["Our DFT code, r²SCAN single point with Bader charges (11 atoms, 648 k-points): 23 s on 16 vCPUs (AMD EPYC)."]}}